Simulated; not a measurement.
{"formula": "KGe2N3", "space_group": "Cmc2_1", "property": "refractive index and optical absorption", "method": {"name": "r²SCAN by independent particles, moved to HSE06's gap, without excitons, local fields, phonons or spin–orbit coupling", "program": "dft", "known_error": "In our tests on 54 crystals with direct gaps over 1.2 eV, it missed the refractive index measured below the gap by 3% on average, while Abbe numbers were about a quarter too high, and absorption near the edge was often only half the measured."}, "notes": ["The onsets share the error of HSE06's gap. In our tests on 150 semiconductors to which it gave 1 to 4 eV, HSE06 missed the measured gap by 0.3 eV on average, and was up to about 1 eV too narrow in ionic ones.", "The remaining notes are on the crystal's structure and ground state.", "One of its competing phases is an azide, and r²SCAN makes azides too stable beside N₂. So an azide can seem stable though the real one would release energy by giving off N₂.", "The gap in r²SCAN is typically 20 to 30% too narrow, by our tests."], "values": {"refractive_index_at_long_wavelengths": 2.12, "electronic_permittivity": 4.48, "refractive_index_at_589_nm": 2.17, "refractive_index_at_589_nm_by_polarisation": {"along a": 2.24, "along b": 2.14, "along c": 2.14}, "birefringence_at_long_wavelengths": 0.086, "birefringence_at_589_nm": 0.098, "abbe_number": 27, "onset_of_direct_absorption_at_1_per_μm_eV": 3.86, "onset_above_band_gap_eV": 0.62, "onset_of_direct_absorption_at_10_per_μm_eV": 4.83, "direct_absorption_at_589_nm_per_μm": 0, "efficiency_of_an_ideal_solar_cell_0.5_μm_thick_by_direct_absorption_percent": 0.5}, "structure": {"cell": {"a": 9.997, "b": 5.954, "c": 5.262}, "sites": [["K", "4a", 0, 0.1541, 0], ["Ge", "8b", 0.1735, 0.3565, 0.48], ["N", "4a", 0, 0.2991, 0.5128], ["N", "8b", 0.2359, 0.3821, 0.144]], "relaxed_in": "r²SCAN", "starting_structure": "a calculated one from the Materials Project"}, "ground_state": {"method": "r²SCAN", "program": "dft", "energy_above_hull_meV_per_atom": 0, "magnetic_order": "none"}, "notes_on_the_results": {"notes": ["Every transition is moved up by 0.96 eV, which makes the least direct gap 3.25 eV, as in HSE06. That is also its band gap.", "The transition across r²SCAN's least direct gap, at Γ, is weak: its Kane energy 2|p|²/m is 0.08 eV, as a mean over polarisations (0.00 along a, 0.00 along b and 0.25 along c). The first transition at that point whose mean Kane energy is 1 eV or more lies 0.53 eV higher.", "Direct absorption that is under 1 per μm, but can still matter in a thick piece, begins at the least direct gap of 3.25 eV.", "Some polarisation reaches 1 per μm at 3.80 eV, and at 4.34 eV all of them do, a spread of 0.54 eV. By axis, it is first reached at 4.34 eV along a, 3.80 eV along b and 3.87 eV along c.", "Up to 10 eV, the mean ε₂, smoothed by 0.1 eV, has peaks of 4.3 at 6.0 eV, 5.5 at 8.9 eV and 6.7 at 9.8 eV."]}, "run_times": {"this_property": ["HSE06 single point with band energies (12 atoms, 64 k-points, bands at 2 k-points): 42 s on 16 vCPUs (Intel Xeon).", "r²SCAN single point with independent-particle optics (12 atoms, 120 k-points, 60-point k-mesh for the optics, 87 bands, k·p interpolation between the k-points): 38 s on 4 vCPUs (Intel Xeon).", "r²SCAN single point with independent-particle optics (12 atoms, 120 k-points, 1 k-point for the optics, 18 empty bands): 24 s on 4 vCPUs (Intel Xeon).", "Together these used 15 vCPU-minutes."]}}